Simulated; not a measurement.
{"formula": "FeIr2Cu", "space_group": "R-3m", "property": "relaxed structure and formation energy", "method": {"name": "r²SCAN", "program": "our DFT code", "known_error": "On magnetic metals in our tests, it missed measured formation enthalpies by 0.08 eV per atom and volumes by 2% on average. Its competing phases and elements may have used any of our builds. Put on one zero, their energies agreed within 0.13 meV per atom in nine of ten, but about one magnetic run in fifty ended in another state."}, "notes": ["A learned potential took the relaxation's first steps, and DFT finished it. No distortion of lower symmetry was looked for, except any that an order of spins or orbitals brings, so the crystal may be unstable against one.", "The values with spin–orbit coupling rest on a further run, with no atom moved and the spins started along c. All the others leave it out. In our tests on six compounds, our DFT code and VASP differed by 0.01 eV per atom on average in the coupling's effect on the formation energy.", "The hull is built from a list of measured and predicted phases of these elements, in the same method. Most of those were relaxed by a learned potential and then loosely by DFT, which in a few left the potential's cell as it was.", "In our tests the cohesive energies of 22 transition metals missed by 0.4 eV per atom on average, and a compound carries its elements' errors in proportion.", "The states at the Fermi level are averaged over about 0.1 eV.", "The formation energy is relative to ferromagnetic bcc Fe, fcc Ir and fcc Cu.", "Our list of phases has no other structure of this formula, so none was compared.", "r²SCAN puts the magnetic metals Cr, Fe and Co too low in energy beside many of their compounds, so one that has been made can seem unstable, most of all where that element is among its competing phases. In our tests, the formation energies of CoSb, Co₂P, Zr₂Co, HfCo₂, FeGe, FeSi and Cr₃Si lay about 0.1 to 0.2 eV per atom above measured ones, but those of Pt's alloys with Cr or Fe (CrPt₃, FePt, FePt₃ and Fe₃Pt) lay about as far below.", "r²SCAN can give a metal moments that are too large, or that the real one lacks, and can choose the wrong order."], "structure": {"cell": {"a": 2.69, "c": 25.366}, "sites": [["Fe", "3a", 0, 0, 0], ["Ir", "6c", 0, 0, 0.2513], ["Cu", "3b", 0, 0, 0.5]], "relaxed_in": "r²SCAN", "before_relaxation": {"source": "a calculated one from the Alexandria database", "space_group": "R-3m", "cell": {"a": 2.7, "c": 25.631}, "sites": [["Fe", "3a", 0, 0, 0], ["Ir", "6c", 0, 0, 0.2521], ["Cu", "3b", 0, 0, 0.5]]}}, "values": {"formation_energy_eV_per_atom": -0.031, "energy_above_hull_meV_per_atom": 76, "cohesive_energy_eV_per_atom": 5.73, "band_gap_eV": 0.0, "states_at_fermi_level_per_eV_per_atom": 0.83, "unenhanced_sommerfeld_coefficient_mJ_per_K2_per_mol_of_atoms": 1.96, "density_g_per_cm3": 15.79, "volume_Å3_per_atom": 13.25, "magnetic_order": "antiferromagnetic", "kind_of_order_is_decided_in_this_method": true, "net_moment_μB_per_formula_unit": 0.0, "formation_energy_with_spin_orbit_eV_per_atom": -0.043, "band_gap_with_spin_orbit_eV": 0.0, "states_at_fermi_level_with_spin_orbit_per_eV_per_atom": 0.79, "dimensions_of_bonding": 3, "is_polar": false, "nearest_neighbours_Å": {"Fe–Ir": 2.6, "Ir–Cu": 2.65}, "neighbours": {"Fe": "6 Ir at 2.60 Å and 6 Fe at 2.69 Å [cuboctahedron]", "Ir": "3 Fe at 2.60 Å, 3 Cu at 2.65 Å and 6 Ir at 2.69 Å [cuboctahedron]", "Cu": "6 Ir at 2.65 Å and 6 Cu at 2.69 Å [cuboctahedron]"}, "lowest_mixture_of_other_formulas": [{"formula": "FeIr", "space_group": "Pm-3m", "share_of_atoms": 0.417, "formation_energy_eV_per_atom": -0.2, "structure_is_by_analogy": true}, {"formula": "FeIr7", "space_group": "Fm-3m", "share_of_atoms": 0.333, "formation_energy_eV_per_atom": -0.071, "structure_is_from": "Alexandria"}, {"formula": "Cu", "share_of_atoms": 0.25}], "energy_above_that_mixture_meV_per_atom": 76}, "run_times": {"relaxation_and_ground_state": ["The learned potential PET-OMat, first guess at the structure, which DFT may not use (4 atoms): 7 s on 4 vCPUs (AMD EPYC).", "Our DFT code, r²SCAN single point, 7 runs: from 4 s (4 atoms, 196 k-points, spin-polarised) to 7 s (4 atoms, 1,600 k-points, spin-polarised, light settings) on 4 vCPUs (AMD EPYC), summing to 37 s.", "Our DFT code, r²SCAN single point, 7 runs (spin-polarised): from 8 s (8 atoms, 392 k-points, light settings) to 3.2 min (16 atoms, 1,568 k-points) on 16 vCPUs (Intel Xeon), summing to 6.4 min.", "Our DFT code, r²SCAN relaxation (4 atoms, 784 k-points, spin-polarised, 6 steps): 11 s on 4 vCPUs (AMD EPYC).", "Our DFT code, r²SCAN relaxation, 6 runs (spin-polarised): from 12 s (8 atoms, 360 k-points, 5 steps) to 5.7 min (16 atoms, 1,568 k-points, 8 steps) on 16 vCPUs, summing to 7.7 min.", "Our DFT code, r²SCAN single point with band energies (8 atoms, 3,136 k-points, bands at 266 k-points, spin-polarised): 35 s on 16 vCPUs (Intel Xeon).", "Our DFT code, r²SCAN single point with density of states (8 atoms, 256 k-points, 2,048-point k-mesh for the density of states, spin-polarised): 14 s on 16 vCPUs (Intel Xeon).", "Our DFT code, r²SCAN+SOC single point with density of states (8 atoms, 256 k-points, 2,048-point k-mesh for the density of states): 80 s on 16 vCPUs (Intel Xeon).", "Together these used 4.4 vCPU-hours."]}}